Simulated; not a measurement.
{"formula": "Cs2NaBiCl6", "space_group": "R-3", "property": "refractive index and optical absorption", "method": {"name": "r²SCAN+rVV10 by independent particles, moved to HSE06's gap, without excitons, local fields, phonons or spin–orbit coupling", "program": "dft", "known_error": "In our tests on 54 crystals with direct gaps over 1.2 eV, it missed the refractive index measured below the gap by 3% on average, while Abbe numbers were about a quarter too high, and absorption near the edge was often only half the measured."}, "notes": ["The onsets share the error of HSE06's gap. In our tests on 56 compounds of Tl, Pb or Bi, HSE06 without spin–orbit coupling missed the measured gap by 0.5 eV on average, and was usually too wide.", "Coordinates of k are in the reciprocal axes of the conventional cell.", "The remaining notes are on the crystal's structure and ground state.", "Without spin–orbit coupling, the gap in r²SCAN+rVV10 of a compound of Pb, Bi or Po can be far wider than the real one, as it is in PbTe and Bi₂Te₃.", "With spin–orbit coupling a gap in r²SCAN+rVV10 is usually too narrow, so it needn't be nearer the real one than the gap without."], "caution": "Some of these results are doubtful; see the notes after them.", "structure": {"cell": {"a": 7.629, "c": 18.562}, "sites": [["Cs", "6c", 0, 0, 0.2497], ["Na", "3a", 0, 0, 0], ["Bi", "3b", 0, 0, 0.5], ["Cl", "18f", 0.0008, 0.4783, 0.2501]], "relaxed_in": "r²SCAN+rVV10", "starting_structure": "a calculated one from the Open Quantum Materials Database"}, "values": {"refractive_index_at_long_wavelengths": 1.81, "electronic_permittivity": 3.26, "refractive_index_at_589_nm": 1.85, "birefringence_at_long_wavelengths": 0.002, "birefringence_at_589_nm": 0.002, "abbe_number": 26, "onset_of_direct_absorption_at_1_per_μm_eV": 4.87, "onset_above_band_gap_eV": 0.17, "onset_of_direct_absorption_at_10_per_μm_eV": 4.98, "direct_absorption_at_589_nm_per_μm": 0, "efficiency_of_an_ideal_solar_cell_0.5_μm_thick_by_direct_absorption_percent": 0.0}, "measured": ["The measured optical gap is 3.4 eV, below an exciton's absorption peak at 325 nm, at an unstated temperature, by optical absorption, on a film, for the crystal whose published structure has space group Fm-3m (Tran et al., Inorganic Chemistry, 2024).", "A measured optical gap includes the effect of vibrations, which usually narrow it, by as much as 1 eV in the widest gaps. The exciton's binding lowers it too, and only some calculations include that. It can lie above a calculated one where the gap is indirect or forbidden, or where it is read from a Tauc plot, which depends on the kind of transition that is assumed."], "ground_state": {"method": "r²SCAN+rVV10", "program": "dft", "energy_above_hull_meV_per_atom": 0, "magnetic_order": "none"}, "notes_on_the_results": {"notes": ["Every transition is moved up by 0.52 eV, which makes the least direct gap 4.86 eV, as in HSE06. The band gap in HSE06 is 4.70 eV, and without phonons nothing is absorbed between the two.", "The transition across r²SCAN+rVV10's least direct gap, at the zone-boundary point k = (0, 0, 1.5), is allowed: its Kane energy 2|p|²/m is 1.85 eV, as a mean over polarisations (0.00 across c and 5.5 along c).", "The polarisations' onsets lie close together: their spread, from where one reaches 1 per μm to where all do, is 0.02 eV.", "Up to 12 eV, the mean ε₂, smoothed by 0.1 eV, has peaks of 5.8 at 5.7 eV, 4.7 at 6.8 eV and 3.9 at 9.2 eV.", "Spin–orbit coupling, which is left out, narrows the least direct gap by 0.84 eV, and may move the onsets by as much."]}, "run_times": {"this_property": ["HSE06 single point with band energies (10 atoms, 16 k-points, bands at 3 k-points): 18 s on 16 vCPUs (Intel Xeon).", "r²SCAN+rVV10 single point with independent-particle optics (10 atoms, 4×4×4 k-mesh, 97 bands, k·p interpolation between the k-points): 38 s on 4 vCPUs (Intel Xeon).", "r²SCAN+rVV10 single point with independent-particle optics (10 atoms, 4×4×4 k-mesh, 1 k-point for the optics, 27 empty bands): 25 s on 4 vCPUs (Intel Xeon).", "Together these used 9.0 vCPU-minutes."]}}